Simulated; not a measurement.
{"formula": "CeO2", "space_group": "Fm-3m", "property": "point defect", "of": {"defect": "interstitial Zn"}, "method": {"name": "HSE06 supercell at one k-point, with the atoms relaxed from where r²SCAN left them after a search in PBEsol, and corrected for its size, with r²SCAN's changes of energy in a larger supercell of 117 atoms", "program": "VASP 6.6.1, with our DFT code for the band gap and the permittivities, and pydefect 0.10.1 for the correction", "known_error": "This sort of defect wasn't checked systematically, but donors' levels deeper than 0.1 eV were 0.3 eV from measured ones on average, and anion vacancies' 0.5 eV; those tests had no larger supercell and no relaxation in the hybrid. This method failed a later check on impurities of many sorts, though it would have passed without the cases in Ge. It missed 11 of 52 measured levels, and we allowed at most a fifth. With each missed one put at a band edge, it was off by 17% of the gap on average, and a guess of mid-gap by 24%. That leaves out 54 more, which it hadn't settled or hadn't been run for. Of the 33 in hosts other than Ge it missed 2, and was off by 9%, against that guess's 24%."}, "notes": ["Charges from +2 to 0 were calculated, in a supercell of 60 atoms whose images lie 10.2 Å apart. There, at one mean-value k-point, away from Γ, VASP relaxed four defect structures with PBEsol, and then, with r²SCAN, the best at each charge that the defect held. A relaxation stops, often at its first step in the second functional, once it is predicted to gain under 4 meV more in the first or 8 meV in the second, and that gain is counted. One that runs out of steps may have up to 50 meV left. The size correction (after Kumagai and Oba) uses a static permittivity of 29.", "Each charge's spin was chosen at a k-point that splits degenerate levels, and in PBEsol unless another came close there, so a higher one may be the true one. Only its likeliest places were calculated, so a lower one may have been missed. Only the nearest neighbours are listed, so longer bonds may be left out.", "The remaining notes are on the crystal's structure and ground state.", "The gap in r²SCAN is typically 20 to 30% too narrow, by our tests."], "caution": "Some of these results are doubtful; see the notes after them.", "structure": {"cell": {"a": 5.438}, "sites": [["Ce", "4a", 0, 0, 0], ["O", "8c", 0.25, 0.25, 0.25]], "relaxed_in": "r²SCAN", "starting_structure": "a measured one from the Crystallography Open Database"}, "values": {"host_band_gap_eV": 3.51, "stable_charges": [2, 1, 0], "further_charges_may_be_stable": true, "transition_levels": [{"charges": "+2/+1", "above_valence_band_eV": 3.0, "below_conduction_band_eV": 0.52}, {"charges": "+1/0", "above_valence_band_eV": null, "below_conduction_band_eV": null}], "capture_of_a_carrier": {"charge_before": 1, "captures": "hole", "zero_phonon_line_eV": 3.0, "relaxation_energy_eV": 0.66, "mean_phonon_energy_meV": 66, "huang_rhys_factor": 10.0, "classical_barrier_to_nonradiative_capture_eV": 2.08, "emission_peak_if_radiative_eV": 2.34, "emission_width_at_300_K_eV": 0.53}}, "ground_state": {"method": "r²SCAN", "program": "our DFT code", "energy_above_hull_meV_per_atom": 0, "magnetic_order": "none"}, "notes_on_the_results": {"notes": ["VASP then relaxed the perfect cell and two of the defect's structures in HSE06, on the same lattice. The perfect cell's atoms hardly moved. The valence-band top is the perfect cell's highest level, moved by r²SCAN's step from its k-point to the true top, and the gap of 3.5 eV is HSE06's by our DFT code.", "With r²SCAN, VASP also relaxed the states that are stable or nearly so in a larger supercell, of 117 atoms whose images lie 12.8 Å apart, and corrected them likewise. That changed their energies by +0.02 eV at +2 and −0.03 eV at +1. HSE06 wasn't run in that cell, and its energies at those charges are given the same changes.", "As the Fermi level rises through the gap, the defect's charge goes from +2 to +1, then 0. (+2/+1) lies 3.00 eV above the valence-band top and 0.52 eV below the conduction-band bottom. (+1/0) isn't settled: at a charge of 0, a further electron may well be held like the one before it, but this method can't show by how much. It isn't known whether the defect can turn negative.", "Counting from the valence-band top, the study from r²SCAN's energies, in the same gap, has (+2/+1) at 3.08 eV; (+1/0) not settled. That study's energy at a charge of +1 isn't plain r²SCAN's, whose self-interaction tends to spread a carrier. The trapped electron's energy is taken from its orbital, as calculated in the same structure without that carrier.", "At a charge of +2, it has 8 O at 2.23 to 2.33 Å. At a charge of +1, with one unpaired electron and 78% of the atoms' spin on one Ce, it has 8 O at 2.24 to 2.35 Å.", "The defect's own relaxation in HSE06 gained 0.01 eV at +2 and 0.06 eV at +1. With self-interaction taken out, the study in r²SCAN traps an electron 0.43 eV from the conduction-band bottom, at a charge of +1. Methods can differ by half an eV or more on such a carrier, even on one structure.", "At a charge of +1 the defect can capture a hole from the valence-band top, which frees 3.00 eV. The atoms then move, by 1.0 amu^½ Å in mass-weighted distance, and give 0.66 eV to phonons, so the emission peaks at 2.34 eV. Of that relaxation, 0.25 eV is the correction for the cell's size, mostly for the ions' polarisation beyond it. The motion and its forces are only those within the cell. By the forces that set off that motion, the phonons' mean energy is 66 meV, and so the Huang–Rhys factor is 10.0. That makes the band 0.49 eV wide at half its height in the cold, and 0.53 eV at 300 K. The two states' parabolas cross 2.1 eV up, which is the classical barrier to capture without light. Any error in HSE06's gap passes into these energies. Stiff modes rule the phonons' mean energy, so the Huang–Rhys factor is a lower bound. In our one test, HSE06 put the emission of C in GaN 0.6 eV too low.", "Much of the conduction-band bottom lies on Ce, whose 4f levels r²SCAN misplaces, so the defect's levels are less sure than usual.", "HSE06 often makes so wide a gap too narrow, by a few tenths of an eV or, in the widest, by over 2 eV, so levels may lie further from one edge or both than is given, and one just inside the true gap may be missed.", "The functionals r²SCAN, HSE06 and DD-RSH-CAM agree that this defect can turn positive (a donor level), and that it is stable at a charge of +2, +1 and 0. A level counts here however deep it is, and needn't dope the crystal. Further charges may be stable in each. The one level that can be compared is (+2/+1): r²SCAN, HSE06 and DD-RSH-CAM put it 88%, 85% and 63% of the way up their gaps, and differ by 25% of the gap. Levels that aren't settled in r²SCAN, HSE06 or DD-RSH-CAM are left out of this comparison, and the functionals may differ more on those. These results aren't independent: each hybrid starts from r²SCAN's structures and spins and tries no other charge, and r²SCAN takes HSE06's band edges.", "Across a series of dopants between the atoms in this crystal, r²SCAN, HSE06 and DD-RSH-CAM mostly agree on the trend of the levels that all three give as values. Among 6 dopants, 20 pairs of those levels have the same charges and lie at least 5% of the gap apart in some functional, and all three put 16 of these pairs in the same order. That leaves out any level that one of them doesn't settle, on which they may agree less."]}, "run_times": {"this_property": ["Our DFT code, r²SCAN single point (3 atoms, 6×6×6 k-mesh): 2 s on 4 vCPUs (AMD EPYC).", "Our DFT code, HSE06 single point with band energies (3 atoms, 6×6×6 k-mesh, bands at 4 k-points): 15 s on 16 vCPUs (AMD EPYC).", "Our DFT code, r²SCAN single point with band energies (3 atoms, 432 k-points, bands at 4 k-points): 3 s on 4 vCPUs (AMD EPYC).", "Our DFT code, r²SCAN DFPT Γ-point phonons, permittivity and Born charges with their ground state (3 atoms, 7×7×7 k-mesh, 8×8×8 k-mesh for the field's response in a reduced basis, 12×12×12 k-mesh for the sum of the electric susceptibility): 41 s on 4 vCPUs (AMD EPYC).", "pydefect, finite-size charge corrections, 15 runs: 1 to 3 s each on 4 vCPUs, summing to 33 s.", "Its runs, timed or not, include those on the perfect crystal, and the semilocal search for the defect's structures."]}}